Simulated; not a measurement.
{"formula": "BaZn(CN2)2", "space_group": "Pbca", "property": "surface energy and band edges", "of": {"face": "(0 1 0)", "termination": "ZnN2, with C at 0.39 Å beneath it as cut"}, "method": {"name": "r²SCAN on a slab, with HSE06 for the band edges that are marked so", "program": "dft", "known_error": "In our tests on ten faces, ionisation energies were on average 0.4 eV off in HSE06 and 0.8 in r²SCAN, and up to 1.1 and 1.7 too low (MgO), and seven faces' affinities 0.3 and 0.4 eV off on average, and up to 0.9 and 1.2; the surface energy is untested."}, "notes": ["The band edges are the crystal's own, and leave out the face's states in the gap.", "The cut breaks 4.9 Ba–N (2.90 Å) and 4.9 Zn–N (2.00 Å) bonds per nm², for the two new faces together.", "The slab is bare and stoichiometric. A learned potential (PET-OMat) chose its cut and starting positions, from which r²SCAN relaxed it, with its middle held. A reconstruction may have been missed.", "The remaining notes are on the crystal's structure and ground state.", "The gap in r²SCAN is typically 20 to 30% too narrow, by our tests."], "values": {"surface_energy_J_per_m2": 0.53, "ionisation_energy_eV": 5.68, "electron_affinity_eV": 1.64, "ionisation_energy_hse06_eV": 6.19, "electron_affinity_hse06_eV": 1.21, "gap_at_face_eV": 3.64, "filled_surface_states_above_valence_top_eV": 0.2, "empty_surface_states_below_conduction_bottom_eV": 0.21, "tensile_surface_stress_averaged_over_directions_N_per_m": 0.0, "outer_atoms_move_out_from_slab_middle_A": {"N": {"least": -0.24, "greatest": 0.06}, "Zn": -0.33}}, "structure": {"cell": {"a": 6.882, "b": 11.915, "c": 11.934}, "sites": [["Ba", "8c", 0.0385, 0.1599, 0.1283], ["Zn", "8c", 0.2217, 0.5816, 0.8753], ["C", "8c", 0.0209, 0.1122, 0.4245], ["C", "8c", 0.0967, 0.6329, 0.6699], ["N", "8c", 0.0086, 0.5809, 0.5973], ["N", "8c", 0.0917, 0.6523, 0.0068], ["N", "8c", 0.132, 0.0763, 0.3519], ["N", "8c", 0.1861, 0.6841, 0.7428]], "relaxed_in": "r²SCAN", "starting_structure": "a measured one from the Crystallography Open Database", "slab": {"atoms": 128, "thickness_A": 23.8, "surface_cell": {"a": 6.88, "b": 11.93, "gamma": 90.0}}}, "ground_state": {"method": "r²SCAN", "program": "dft", "energy_above_hull_meV_per_atom": 0, "magnetic_order": "none"}, "notes_on_the_results": {"notes": ["Another cut of this face gives 0.62 J/m²."]}, "run_times": {"this_property": ["The learned potential PET-OMat, first guess at the structure, which DFT may not use (64 atoms): 15 s on 4 vCPUs (Intel Xeon).", "The learned potential PET-OMat, screening and relaxations of candidate slabs, 4 runs: from 4.2 min (at most 128 atoms, 1 face) to 24 min (at most 128 atoms, 9 faces) on 16 vCPUs (AMD EPYC), summing to 56 min.", "r²SCAN relaxation in a fixed cell, 9 runs (cell with vacuum): from 26 s (64 atoms, 6 k-points, 6 steps) to 2.5 min (192 atoms, 4 k-points, 6 steps) on 16 vCPUs (AMD EPYC), summing to 9.3 min.", "r²SCAN single point (128 atoms, 4 k-points, cell with vacuum): 4 s on one H100 GPU.", "r²SCAN single point, 12 runs: from 13 s (64 atoms, 6 k-points, cell with vacuum) to 1.8 min (192 atoms, 4 k-points, cell with vacuum) on 16 vCPUs (AMD EPYC), summing to 6.8 min.", "r²SCAN single point, 3 runs (64 atoms): from 39 s to 89 s (both of those: 18 k-points) on 4 vCPUs, summing to 3.1 min.", "r²SCAN single point with band energies, 6 runs: from 10 s (64 atoms, 8 k-points, bands at 1 k-point) to 5.0 min (192 atoms, 4 k-points, bands at 12 k-points, cell with vacuum) on 16 vCPUs (AMD EPYC), summing to 11 min.", "HSE06 single point with band energies (64 atoms, 8 k-points, bands at 2 k-points): 45 s on 32 vCPUs (AMD EPYC).", "HSE06 single point, 4 runs (4 k-points, cell with vacuum): from 77 s (64 atoms) to 5.8 min (128 atoms) on 16 vCPUs (AMD EPYC), summing to 9.9 min.", "Together these used 25 vCPU-hours and 4 s of an H100.", "These runs were for 5 cuts of its faces together."]}}